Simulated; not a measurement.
{"formula": "Y3CoGe2", "space_group": "Pnma", "property": "band gap", "method": {"name": "HSE06, without phonons or spin–orbit coupling", "program": "dft", "known_error": "In our tests HSE06 closed several narrow gaps, of up to 0.3 eV, and an optical one of 0.75 eV. A zero can also be false where the real crystal has a lower symmetry."}, "notes": ["The remaining notes are on the crystal's structure and ground state.", "r²SCAN puts the magnetic metals Cr, Fe and Co too low in energy beside many of their compounds, so one that has been made can seem unstable, most of all where that element is among its competing phases.", "r²SCAN can give a metal moments that are too large, or that the real one lacks, and can choose the wrong order."], "values": {"band_gap_eV": 0.0}, "structure": {"cell": {"a": 11.501, "b": 4.174, "c": 11.145}, "sites": [["Y", "4c", 0.0541, 0.25, 0.1302], ["Y", "4c", 0.223, 0.25, 0.8006], ["Y", "4c", 0.3792, 0.25, 0.059], ["Co", "4c", 0.1304, 0.25, 0.3736], ["Ge", "4c", 0.3078, 0.25, 0.4972], ["Ge", "4c", 0.4825, 0.25, 0.8167]], "relaxed_in": "r²SCAN", "starting_structure": "a calculated one from the Alexandria database"}, "ground_state": {"method": "r²SCAN", "program": "dft", "energy_above_hull_meV_per_atom": 49, "band_gap_eV": 0.0, "magnetic_order": "ferrimagnetic"}, "notes_on_the_results": {"notes": ["Neither spin has a gap at the Fermi level in HSE06."]}, "run_times": {"this_property": ["HSE06 single point with band energies (24 atoms, 32 k-points, bands at 5 k-points, spin-polarised): 5.6 min on 32 vCPUs (AMD EPYC).", "HSE06 single point (24 atoms, 32 k-points, spin-polarised): 4.2 min on 32 vCPUs (Intel Xeon).", "Together these used 5.3 vCPU-hours."]}}